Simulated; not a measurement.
{"step": "CH3C(CH3)CH3* → CH3C(CH2)CH3* + H*", "face": "Ru(10-15)", "about": "Part of a network of reactions for the thermal atomic layer deposition of Ru on itself. The slab was cut from the crystal at rev-vdW-DF2's lattice (a = 2.711, c = 4.276 Å), and is 7.2 Å thick, with its lowest 50% of atoms held. It has narrow (0001) terraces, between steps of both close-packed sorts. In rev-vdW-DF2's tests of this slab with Cl, CO and an adatom, a finer k-mesh than the energies' moved an energy of adsorption by up to 0.01 eV (0.6%), a wider cell (where the site was the same) by 0.01 eV (0.6%), and more held layers by 0.13 eV (7.0%), where the percentages are of those energies' mean size.", "method": "Plane-wave PAW DFT in our DFT code. rev-vdW-DF2 made the structures and vibrations, from starts that learned potentials proposed, and r²SCAN+rVV10, optB88-vdW and RPBE are single points on those structures. optB88-vdW is close kin to rev-vdW-DF2, so their agreement shows little, and RPBE has no dispersion, so it binds large fragments too weakly. A star marks what is adsorbed. Each fragment is alone in its cell on a clean face, where a film that grows is crowded and rough. Energies are electronic, with no zero-point energy unless they say so. The slab is Ru80, with its lowest 40 atoms held, in a cell of 1.35 nm² by 25 Å, with a dipole correction. Its k-mesh is 2×2 shifted for structures and 3×3 for energies, which are extrapolated from a Gaussian smearing of 0.2 eV. Each energy had a search for lower electronic states. rev-vdW-DF2's also tested for a magnet, and the other methods have spin only where it found one. Wavenumbers are with the slab held still, so by the reduced mass the stretch of a bond to one of its atoms is too low, by up to about half where that atom is much the lighter. Reactants and products are each at their lowest found, and apart, from runs that aren't among those timed here. Atoms count as bonded within 1.22 times the sum of their covalent radii plus 0.1 Å, and hollows of different stacking aren't told apart.", "search": "The learned potential PET-MAD began 18 scans and 40 guesses with the bonds half made, and refined the lowest, which it also tried at 24 other places. Another learned potential climbed from 32 copies of the lowest tops. DFT tried 4 of the lowest paths, and a lower one may exist. Moves between sites and conformers are taken to be faster than the step. One calculator jumped between all these structures, which is the likely cause of any warning on its trajectory's energy.", "known_errors": ["Against 15 barriers of small molecules on Ru, Rh, Ir and NiAl, derived from measurements (three are those of functionals that match molecular beams, one of them RPBE), the mean absolute error was 0.41 eV (46% of the mean size) in rev-vdW-DF2, 0.50 (55%) in r²SCAN+rVV10, 0.35 (39%) in optB88-vdW and 0.16 (18%) in RPBE. On average rev-vdW-DF2 put the 7 from the gas 0.56 eV (77%) too low, the 5 splittings on the surface 0.29 eV (31%) too low and the 3 recombinations 0.28 eV (22%) too high. In rev-vdW-DF2, 29 differences between them of over 0.2 eV (0.87 on average) were 58% off, and 86% had the right sign. So rev-vdW-DF2 missed our pass mark (0.2 eV and 25%, with differences under 50% off and 85% right in sign). RPBE met it. Trends between faces are barely tested. No measured case had a halogen, a precursor or a large ligand, or was on Mo or a silicide.", "A random 162 steps were searched again on PET-MAD alone, about three times as hard and from another seed. In rev-vdW-DF2 its top was over 0.1 eV lower (about 14% of a typical barrier) in 24, and that much higher in 11. Only 10 of the lower ones were converged saddles that lead to the products, and those were at most 0.5 eV lower.", "As a test of the program alone, VASP made r²SCAN+rVV10 single points on the same structures for 1099 steps of smaller fragments without spin. Its barriers differed from our DFT code's by a mean 0.004 eV (0.6% of their mean size), and by at most 0.03."], "outcome": "The top is a saddle that was converged on DFT's forces, with a negative curvature along its mode. DFT relaxations from its two sides gave the structures before and after it. Those could stop at 0.05 eV/Å, so either may be a shelf and no true minimum.", "top_above_the_reactants_eV": {"rev-vdW-DF2": 0.08, "r²SCAN+rVV10": 0.09, "optB88-vdW": 0.11, "RPBE": 0.04, "range": "0.07 eV, of values near zero (0.03 eV without RPBE)"}, "reaction_energy_eV": {"rev-vdW-DF2": -0.69, "r²SCAN+rVV10": -0.73, "optB88-vdW": -0.69, "RPBE": -0.71, "range": "0.04 eV, 6% of their mean size (0.04 eV without RPBE)", "signs": "agree"}, "rates": {"about": "By transition-state theory, at kT/h over the highest in free energy of the top and the two sides, with no tunnelling, diffusion or count of equivalent paths. Where two fragments meet, a constant is per site, and is to be multiplied by both coverages. The adsorbate's atoms vibrate harmonically on a rigid slab, with imaginary modes and those under 50 cm⁻¹ raised to that, which understates the entropy of what is loosely bound.", "°C": [200, 300, 400], "forward": {"rev-vdW-DF2_zero_point_change_to_the_top_eV": -0.09, "rev-vdW-DF2_prefactor_over_the_top_at_300_°C_per_s": "8.0e+12", "log10_rate_constant_per_s": {"rev-vdW-DF2": [13.0, 13.0, 13.0], "r²SCAN+rVV10": [12.8, 12.9, 12.9], "optB88-vdW": [12.6, 12.7, 12.8], "RPBE": [13.0, 13.1, 13.1], "range": [0.4, 0.4, 0.3], "range_without_RPBE": [0.4, 0.3, 0.2]}}, "backward": {"rev-vdW-DF2_zero_point_change_to_the_top_eV": 0.01, "rev-vdW-DF2_prefactor_over_the_top_at_300_°C_per_s": "4.9e+12", "log10_rate_constant_per_s": {"rev-vdW-DF2": [4.4, 5.9, 6.9], "r²SCAN+rVV10": [3.8, 5.4, 6.5], "optB88-vdW": [4.0, 5.6, 6.6], "RPBE": [4.2, 5.7, 6.8], "range": [0.6, 0.5, 0.4], "range_without_RPBE": [0.6, 0.5, 0.4]}}}, "in_rev-vdW-DF2": {"apart": {"CH3C(CH3)CH3*": "C to 1 Ru (×2); H to 1 Ru", "CH3C(CH2)CH3*": "C to 2 Ru; C to 1 Ru", "H*": "H to 2 Ru"}, "along_the_path": {"before": {"eV_against_the_top_on_the_structures_mesh": -0.05, "parting_C6–H9_Å": 1.21, "bonded": "C to 1 Ru (×3); H to 1 Ru"}, "top": {"eV_against_the_top_on_the_structures_mesh": 0.0, "parting_C6–H9_Å": 1.46, "bonded": "C to 1 Ru (×3); H to 1 Ru (×2)"}, "after": {"eV_against_the_top_on_the_structures_mesh": -0.41, "parting_C6–H9_Å": 2.63, "bonded": "C to 1 Ru (×3); H to 2 Ru; H to 1 Ru"}}, "at_the_top": {"bonds_to_the_slab_Å": {"C5–Ru(s)": [2.2], "C6–Ru(s)": [2.28], "H9–Ru(s)": [1.76], "C10–Ru(s)": [2.51], "H12–Ru(s)": [1.98]}, "own_bonds_Å": {"C1–C5": 1.51, "C5–C6": 1.45, "C5–C10": 1.51, "C10–H12": 1.15}, "bader_charge_e": -0.13, "bader_charges_e": {"C1": 0.03, "C5": -0.08, "C6": -0.11, "C10": -0.05}, "work_function_eV": {"clean": 4.87, "with_it": 4.23}, "d_band_centre_of_the_bonded_atoms_when_clean_eV": -1.32, "largest_move_of_a_slab_atom_Å": 0.13, "wavenumbers_cm-1": "646i 42 61 100 188 220 252 341 361 363 397 440 541 785 885 914 940 990 1033 1057 1096 1231 1282 1314 1353 1367 1412 1428 1432 1524 1553 2443 2887 2891 2964 2975 2981 3009 3060", "structure_Å": "C1 0.00 0.00 2.61; H2 0.64 0.80 2.21; H3 0.48 -0.96 2.37; H4 -0.03 0.11 3.71; C5 -1.40 0.08 2.04; C6 -2.24 -1.10 2.10; H7 -3.32 -0.96 2.21; H8 -1.85 -1.94 2.69; H9 -2.25 -1.96 0.92; C10 -2.08 1.41 2.28; H11 -3.15 1.42 2.01; H12 -1.53 2.30 1.81; H13 -2.00 1.72 3.34; Ru(s) -1.57 -0.64 -0.03; Ru(s) -1.84 2.05 -0.14"}}, "run_times": ["a search for a fragment's poses with the learned potential PET-MAD (93 atoms): 575 s on 16 vCPUs (Intel Xeon).", "a search for a step's saddles with the learned potential PET-MAD (93 atoms): 777 s on 16 vCPUs (Intel Xeon).", "rev-vdW-DF2 search for a saddle and its ends in our DFT code, with the learned potential PET-MAD choosing the steps, 2 runs (93 atoms): 602 to 1,609 s each on 16 vCPUs (AMD EPYC).", "rev-vdW-DF2 relaxation of a slab in our DFT code (80 atoms): 45 s on 16 vCPUs (AMD EPYC).", "rev-vdW-DF2 single point on a slab in our DFT code, with a search for lower electronic states, 3 runs (80 to 93 atoms): 31 to 417 s each on 16 vCPUs (AMD EPYC).", "r²SCAN+rVV10 single point on a slab in our DFT code, with a search for lower electronic states, 2 runs (80 to 93 atoms): 170 to 938 s each on 16 vCPUs (AMD EPYC, Intel Xeon).", "optB88-vdW single point on a slab in our DFT code, with a search for lower electronic states, 2 runs (80 to 93 atoms): 45 to 75 s each on 16 vCPUs (AMD EPYC).", "RPBE single point on a slab in our DFT code, with a search for lower electronic states, 2 runs (80 to 93 atoms): 39 to 60 s each on 16 vCPUs (AMD EPYC).", "searches for saddles and their ends with a learned potential, and not DFT (93 atoms): 25 s on one shared H100.", "rev-vdW-DF2 force constants of an adsorbate by finite differences in our DFT code, 3 runs (93 atoms): 677 to 1,141 s each on 16 vCPUs (AMD EPYC, Intel Xeon)."]}